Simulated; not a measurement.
{"formula": "Ag3F", "space_group": "Pmm2", "property": "relaxed structure and formation energy", "method": {"name": "r²SCAN", "program": "dft", "known_error": "On compounds other than oxides and halides in our tests, it missed measured formation enthalpies by 0.06 eV per atom and volumes by 1.6% on average. Its competing phases and elements may have used any of our builds. Put on one zero, their energies agreed within 0.13 meV per atom in nine of ten, but about one magnetic run in fifty ended in another state."}, "notes": ["A learned potential took the relaxation's first steps, and DFT finished it. No distortion of lower symmetry was looked for, except any that an order of spins or orbitals brings, so the crystal may be unstable against one.", "The hull is built from a list of measured and predicted phases of these elements, in the same method. Most of those were relaxed by a learned potential and then loosely by DFT, which in a few left the potential's cell as it was.", "In our tests the cohesive energies of 22 transition metals missed by 0.4 eV per atom on average, and a compound carries its elements' errors in proportion.", "The states at the Fermi level are averaged over about 0.1 eV.", "A label such as Ag1 counts that element's sites, in the structure's order.", "The formation energy is relative to fcc Ag and F₂ molecules."], "structure": {"cell": {"a": 2.838, "b": 2.881, "c": 7.85}, "sites": [["Ag", "1a", 0, 0, 0], ["Ag", "1b", 0, 0.5, 0.3035], ["Ag", "1c", 0.5, 0, 0.5648], ["F", "1d", 0.5, 0.5, 0.8091]], "relaxed_in": "r²SCAN", "before_relaxation": {"source": "a calculated one from the Alexandria database", "space_group": "Pmm2", "cell": {"a": 2.911, "b": 2.943, "c": 7.906}, "sites": [["Ag", "1a", 0, 0, 0], ["Ag", "1b", 0, 0.5, 0.3042], ["Ag", "1c", 0.5, 0, 0.5622], ["F", "1d", 0.5, 0.5, 0.8091]]}}, "values": {"formation_energy_eV_per_atom": -0.549, "energy_above_hull_meV_per_atom": 87, "cohesive_energy_eV_per_atom": 2.92, "band_gap_eV": 0.0, "states_at_fermi_level_per_eV_per_atom": 0.17, "unenhanced_sommerfeld_coefficient_mJ_per_K2_per_mol_of_atoms": 0.4, "density_g_per_cm3": 8.86, "volume_Å3_per_atom": 16.05, "magnetic_order": "none", "dimensions_of_bonding": 3, "is_polar": true, "nearest_neighbours_Å": {"Ag–F": 2.4, "Ag–Ag": 2.78}, "neighbours": {"Ag1": "4 F at 2.52 Å and 6 Ag (2 at 2.78, 2 at 2.84 and 2 at 2.88 Å)", "Ag2": "10 Ag (2 at 2.78, 2 at 2.84 and 6 at 2.88 Å)", "Ag3": "2 F at 2.40 Å (74° apart) and 8 Ag (2 at 2.84 and 6 at 2.88 Å)", "F": "6 Ag (2 at 2.40 and 4 at 2.52 Å) [distorted FAg₆ trigonal prism]"}, "lowest_mixture_of_other_formulas": [{"formula": "Ag2F", "space_group": "P-3m1", "share_of_atoms": 0.75, "formation_energy_eV_per_atom": -0.847, "structure_is_from": "the Materials Project"}, {"formula": "Ag", "share_of_atoms": 0.25}], "energy_above_that_mixture_meV_per_atom": 87}, "notes_on_the_results": {"notes": ["Through its 4 F, Ag1 shares edges with 6 Ag, and corners with 8 Ag (Ag–F–Ag 107 to 145°). Through its 2 F, Ag3 shares edges with 2 Ag, and corners with 6 Ag (Ag–F–Ag 74 to 145°).", "Another structure of this formula, one from the Materials Project in space group P6_3/mmc, lies 155 meV per atom above the crystal.", "No lower state came from starting with parallel spins."]}, "run_times": {"relaxation_and_ground_state": ["The learned potential PET-MAD, first guess at the structure, which DFT may not use (4 atoms): 11 s on 4 vCPUs (AMD EPYC).", "r²SCAN single point, 4 runs (4 atoms): from 7 s (128 k-points, spin-polarised) to 13 s (486 k-points, spin-polarised, light settings) on 4 vCPUs (Intel Xeon), summing to 41 s.", "r²SCAN relaxation (4 atoms, 616 k-points, 6 steps): 16 s on 4 vCPUs (Intel Xeon).", "r²SCAN relaxation (4 atoms, 3,264 k-points, 6 steps): 23 s on 16 vCPUs (Intel Xeon).", "r²SCAN single point with band energies (4 atoms, 704 k-points, bands at 516 k-points): 17 s on 4 vCPUs (Intel Xeon).", "Together these used 12 vCPU-minutes."]}}